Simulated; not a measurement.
{"formula": "ZrNi2Al5", "space_group": "I4/mmm", "property": "phonon-limited electrical resistivity", "method": {"name": "Harmonic phonons and their coupling to the electrons by linear response in r²SCAN, without spin–orbit coupling, and then the Boltzmann equation, whose result our own script scales to the converged plasma energy", "program": "dft", "known_error": "In our tests it gave 0.35 to 1.6 times the measured resistivities of 37 compounds, and typically 0.85 times."}, "notes": ["The mesh of phonons stands for a supercell 11 Å wide. The electrons' smearing of 0.4 eV, with which the phonons were calculated, can hide a weak charge-density wave. For the sums over the Fermi surface, the phonons and their coupling were interpolated onto a much denser mesh.", "The resistivity that is given without an axis is the inverse of the conductivity's mean over directions, the mean free path is a mean too, and the plasma energy a root mean square.", "In our tests on 20 superconductors, λ in r²SCAN was typically 1.5 times the value inferred from experiment."], "caution": "Some of these results are doubtful; see the notes after them.", "values": {"resistivity_300K_microohm_cm": 14, "resistivity_by_axis_300K_microohm_cm": {"a": 11, "c": 25}, "resistivity_rise_300K_percent_per_K": 0.39, "resistivity_77K_microohm_cm": 1.6, "resistivity_of_8nm_wire_along_best_of_three_axes_300K_microohm_cm": 26, "current_weighted_mean_free_path_300K_nm": 14, "drude_lifetime_300K_fs": 20, "electronic_thermal_conductivity_by_wiedemann_franz_300K_W_per_m_K": 52, "plasma_energy_eV": 4.2, "plasma_energy_by_axis_eV": {"a": 4.7, "c": 2.9}, "root_mean_square_fermi_speed_1e6_m_per_s": 0.58, "states_of_both_spins_at_fermi_level_per_eV_per_atom": 0.29, "electron_phonon_coupling_lambda": 0.21, "transport_electron_phonon_coupling": 0.24, "phonon_energy_below_which_half_of_the_transport_coupling_lies_meV": 21, "phonon_energy_below_which_half_of_the_resistivity_at_77K_lies_meV": 18}, "structure": {"cell": {"a": 3.999, "c": 14.469}, "sites": [["Zr", "2a", 0, 0, 0], ["Ni", "4e", 0, 0, 0.2394], ["Al", "2b", 0, 0, 0.5], ["Al", "8g", 0, 0.5, 0.1483]], "relaxed_in": "r²SCAN", "starting_structure": "a calculated one from the Materials Project"}, "ground_state": {"method": "r²SCAN", "program": "dft", "energy_above_hull_meV_per_atom": 3, "magnetic_order": "none"}, "notes_on_the_results": {"notes": ["In μΩ cm, the resistivity is 1207 times the transport coupling, λ_tr, over the square of the plasma energy in eV, times 0.92 for how fully 300 K excites the phonons, and times 0.93 for the rest: the current favours the states that scatter least, and the bands change within kT of the Fermi level. The rise with temperature and the value at 77 K are by Ziman's formula, which at 77 K lay 10 to 80% above the full Boltzmann equation in our tests.", "The wire is a square one along a, the best of three directions at right angles, whose walls scatter every electron diffusely. Wires in other directions may differ: in our two tests on cubic metals, they gave up to 7% more in NiAl, and about twice as much in ReO₃.", "The mean free path isn't scaled to the converged plasma energy, and its convergence with the mesh for the Fermi surface wasn't checked. With an eighth of the points on the mesh for the Fermi surface, the resistivity comes out 2% lower, and changes by up to 6% along single directions, and the wire's differs by 4%. That is usually mostly the coarser mesh's own error, and no error bar. The full mesh's density of states is within 3% of the converged one. The phonons' own mesh wasn't refined. The phonons were calculated directly at none of the wavevectors that would double the primitive cell, so an instability there could be missed."]}, "run_times": {"this_property": ["r²SCAN single point, 2 runs (8 atoms): 4 s (72 k-points) and 11 s (800 k-points) on 4 vCPUs (AMD EPYC).", "r²SCAN relaxation (8 atoms, 400 k-points, 2 steps): 8 s on 4 vCPUs (AMD EPYC).", "r²SCAN DFPT electron–phonon coupling with its ground state, Boltzmann resistivity and Eliashberg equations (8 atoms, 243 k-points, 9-point q-mesh, 4,608-point fine k- and q-mesh): 39 min on 16 vCPUs (AMD EPYC).", "Together these used 11 vCPU-hours."]}}